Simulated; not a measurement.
{"formula": "MnIrSi", "space_group": "P-62m", "property": "plasma frequency and Fermi velocity", "method": {"name": "r²SCAN", "program": "The DFT code and BoltzTraP2 26.3.1", "known_error": "In our tests on 28 metals, its plasma frequencies missed the measured ones by 13% in the median and were mostly too high, most of all in the magnets Fe and FeSn, at 1.7 and 2.6 times the measured."}, "notes": ["BoltzTraP2 interpolated the bands from 160 irreducible k-points. The sums over the Fermi surface are at 300 K, without spin–orbit coupling. The plasma frequency is Drude's, unscreened. All electrons are taken to have one mean free path λ, which isn't calculated. Correlations that make electrons heavier are left out.", "These are the figures of the magnetic order that is given, and can change much with that order.", "The remaining notes are on the crystal's structure and ground state.", "r²SCAN can give a metal moments that are too large, or that the real one lacks, and can choose the wrong order.", "r²SCAN's large moments on Mn made several metals' volumes over 5% too large in our tests."], "caution": "The crystal's structure or ground state is in some doubt; see the notes after the results.", "values": {"plasma_frequency_eV": 3.62, "rms_fermi_velocity_1e5_m_per_s": 5.33, "resistivity_times_mean_free_path_1e-16_ohm_m2": 21.1, "lowest_plasma_frequency_eV": 2.55, "highest_plasma_frequency_eV": 5.12, "resistivity_times_mean_free_path_along_best_axis_1e-16_ohm_m2": 10.9, "resistivity_times_mean_free_path_along_worst_axis_1e-16_ohm_m2": 39.4, "spin_polarisation_of_current_percent": -30}, "structure": {"cell": {"a": 6.344, "c": 3.624}, "sites": [["Mn", "3f", 0.4094, 0, 0], ["Ir", "3g", 0.741, 0, 0.5], ["Si", "1a", 0, 0, 0], ["Si", "2d", "1/3", "2/3", 0.5]], "relaxed_in": "r²SCAN", "starting_structure": "a calculated one from the Open Quantum Materials Database"}, "ground_state": {"method": "r²SCAN", "program": "dft", "energy_above_hull_meV_per_atom": 36, "magnetic_order": "ferromagnetic"}, "notes_on_the_results": {"notes": ["The plasma frequency is 2.55 eV in the ab plane and 5.12 along c, with a root mean square of 3.62.", "The resistivity times λ is 39.4 × 10⁻¹⁶ Ω m² in the ab plane and 10.9 along c, with a harmonic mean of 21.1.", "The mean plasma frequency is 2.14 eV for the majority spin and 2.91 eV for the minority spin, which add in squares. In these sums the two spins have 0.08 and 0.17 states per eV and atom, with root-mean-square velocities of 5.63 and 5.18 × 10⁵ m/s. With one relaxation time, the current's spin polarisation is 30%, in favour of the minority spin.", "The remaining notes are on the crystal's structure and ground state.", "The crystal lies 36 meV per atom above another structure of this formula, one from the Materials Project in space group Pnma."]}, "run_times": {"this_property": ["r²SCAN single point with band energies, 3 runs (9 atoms, 896 k-points, spin-polarised): from 15 s (bands at 70 k-points) to 34 s (bands at 320 k-points) on 16 vCPUs (AMD EPYC), summing to 68 s.", "BoltzTraP2, band interpolation and Boltzmann transport, 2 runs (9 atoms, 9 bands): 7 s (70 irreducible k-points) and 10 s (160 irreducible k-points) on 4 vCPUs (Intel Xeon).", "Together these used 19 vCPU-minutes."]}}